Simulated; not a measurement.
{"formula": "CuGaO2", "space_group": "P6_3/mmc", "property": "vacancy", "of": {"defect": "O vacancy", "charge": 0}, "method": {"name": "r²SCAN supercell, relaxed in a fixed cell", "program": "dft", "known_error": "In 25 pure metals the vacancy's energy was 0.3 eV from the measured one on average and up to 1.1 eV off, and O's in twelve oxides 0.8 eV and up to 1.9; no alloy or metallic compound was checked, and of magnetic compounds only two oxides, whose O vacancies were 0.3 and 0.9 eV too high."}, "notes": ["It is in a supercell of 96 atoms that repeats every 10.3 Å.", "In the compound the chemical potential of O is at most its element's, and wherever it is lower, the vacancy costs less by as much.", "Only the neutral defect was calculated, though in a crystal with a gap a charged one may cost less.", "The remaining notes are on the crystal's structure and ground state.", "r²SCAN puts Cu's and Ag's filled d levels too high, so such a compound's gap is typically 0.8 to 1.5 eV too narrow, and can close."], "values": {"formation_energy_with_its_atom_put_in_its_element_eV": 5.01, "the_same_with_no_atom_moved_eV": 5.33, "element_as": "O₂ molecules", "change_of_net_moment_muB": 0.0}, "structure": {"cell": {"a": 2.966, "c": 11.432}, "sites": [["Cu", "2c", "1/3", "2/3", 0.25], ["Ga", "2a", 0, 0, 0], ["O", "4f", "1/3", "2/3", 0.0882]], "relaxed_in": "r²SCAN", "starting_structure": "a calculated one from the Alexandria database"}, "ground_state": {"method": "r²SCAN", "program": "dft", "energy_above_hull_meV_per_atom": 0, "magnetic_order": "none"}, "notes_on_the_results": {"notes": ["Relaxing moves the nearest atoms: 1 Cu by 0.40 Å inwards; 3 Ga by 0.06 Å inwards. The distances that shorten by 0.4 Å or more, to under 3.6 Å, are 3 Cu–Ga from 3.33 to 2.92 Å.", "The crystal's gap in r²SCAN is 1.31 eV, and the vacancy leaves no level deep in it, and no free electrons or holes. Its filled levels lie in the valence band or near it, so any electrons that it frees lie that low, which doesn't rule out a deep donor.", "A learned potential (PET-OMat) gave DFT its first guess, and found no other low minimum by pushing the atoms around this vacancy. From the undistorted crystal, DFT reached the same energy."]}, "run_times": {"this_property": ["The learned potential PET-OMat, relaxations of a supercell with a vacancy (95 atoms, 1 defect position): 56 s on 16 vCPUs (AMD EPYC).", "r²SCAN relaxation in a fixed cell, 3 runs (2×2×2 k-mesh): from 22 s (96 atoms, 5 steps) to 31 s (95 atoms, 6 steps) on 16 vCPUs (AMD EPYC), summing to 81 s.", "r²SCAN single point, 6 runs (95 atoms): from 25 s (2×2×2 k-mesh, spin-polarised) to 49 s (3×3×3 k-mesh) on 16 vCPUs (AMD EPYC), summing to 3.3 min.", "r²SCAN single point, 2 runs (8 atoms): 6 s (96 k-points) and 7 s (324 k-points) on 4 vCPUs (AMD EPYC).", "Together these used 90 vCPU-minutes.", "Its runs, timed or not, include those on the perfect crystal, but not any shared ones behind its element's energy."]}}